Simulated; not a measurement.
{"formula": "HfZr2Cu4Si4", "space_group": "Immm", "property": "Bader charges", "method": {"name": "r²SCAN, with Bader's analysis of the density", "program": "our DFT code", "known_error": "In our tests on over 100 crystals, our DFT code's and VASP's mean charges of an element differed by 0.01 e in the median, and by about 0.3 e at most, in perchlorates, where our DFT code's match a calculation with all the electrons."}, "notes": ["Sites are numbered by element in the order of the structure's list, and are given only where an element's atoms differ by 0.05 e or more.", "A Bader charge is not an oxidation state: in a salt it's usually smaller, and in an alloy it also counts how the atoms share the space.", "Our own script averages the atoms' charges, and gives any maximum of the density on a bond between two like atoms of a non-metal or metalloid to those atoms.", "Electrons between the atoms, as in an electride, count as an atom's unless the density has a maximum there.", "The values leave out spin–orbit coupling."], "structure": {"cell": {"a": 3.925, "b": 6.343, "c": 13.027}, "sites": [["Hf", "2a", 0, 0, 0], ["Zr", "4j", 0.5, 0, 0.3751], ["Cu", "8l", 0, 0.3079, 0.3302], ["Si", "4h", 0, 0.1929, 0.5], ["Si", "4i", 0, 0, 0.2145]], "relaxed_in": "r²SCAN", "starting_structure": "a calculated one from the Open Quantum Materials Database"}, "values": {"mean_charges_e": {"Hf": 1.54, "Zr": 1.55, "Cu": -0.4, "Si": -0.76}, "charges_of_unlike_sites_e": {"Si1": -1.03, "Si2": -0.49}, "mean_basin_volumes_Å3": {"Hf": 14.6, "Zr": 13.6, "Cu": 13.0, "Si": 17.1}}, "ground_state": {"method": "r²SCAN", "program": "our DFT code", "energy_above_hull_meV_per_atom": 13, "magnetic_order": "none"}, "run_times": {"this_property": ["Our DFT code, r²SCAN single point with Bader charges (11 atoms, 512 k-points): 44 s on 4 vCPUs (AMD EPYC)."]}}